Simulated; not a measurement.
{"formula": "C18H32N8O2", "space_group": "P-1", "property": "band gap under pressure", "method": {"name": "r²SCAN+rVV10, from cells of slightly less and more volume with the shape and atoms relaxed, at 0 K", "program": "dft", "known_error": "In our tests of r²SCAN on nine mostly stiff crystals without moments, the gap's dE/d ln V was on average 1.0 eV from the measured one and its dE/dP 7 meV per GPa, though a soft crystal's error per GPa can be many times that."}, "notes": ["Its molecules, chains or layers are only weakly bound to one another, so the modulus, and any slope per GPa, is rough.", "The remaining notes are on the crystal's structure and ground state.", "In a crystal of molecules, the gap in r²SCAN+rVV10 was typically 35 to 45% narrower than by G₀W₀ in our tests."], "caution": "Some of these results are doubtful; see the notes after them.", "values": {"gap_slope_with_pressure_meV_per_GPa": -40.4, "gap_slope_with_log_volume_eV": 0.54, "least_direct_gap_slope_with_log_volume_eV": 0.52, "hydrostatic_bulk_modulus_GPa": 13.4}, "structure": {"cell": {"a": 7.487, "b": 8.26, "c": 8.736, "alpha": 101.66, "beta": 102.62, "gamma": 101.91}, "sites": [["C", "2i", 0.0212, 0.1601, 0.2071], ["C", "2i", 0.0947, 0.0165, 0.2595], ["C", "2i", 0.1744, 0.2948, 0.18], ["C", "2i", 0.2251, 0.857, 0.6297], ["C", "2i", 0.2737, 0.7464, 0.4915], ["C", "2i", 0.3426, 0.4989, 0.8824], ["C", "2i", 0.3781, 0.6229, 0.0395], ["C", "2i", 0.3918, 0.9277, 0.7796], ["C", "2i", 0.4512, 0.3848, 0.8452], ["H", "2i", 0.0169, 0.0834, 0.7268], ["H", "2i", 0.0524, 0.2934, 0.4436], ["H", "2i", 0.0952, 0.889, 0.9037], ["H", "2i", 0.0952, 0.6456, 0.6987], ["H", "2i", 0.1178, 0.3976, 0.1448], ["H", "2i", 0.1572, 0.9554, 0.1697], ["H", "2i", 0.1534, 0.6946, 0.3836], ["H", "2i", 0.1793, 0.9627, 0.5907], ["H", "2i", 0.2054, 0.0673, 0.3748], ["H", "2i", 0.2285, 0.2362, 0.0822], ["H", "2i", 0.2932, 0.3494, 0.2896], ["H", "2i", 0.3214, 0.6402, 0.5284], ["H", "2i", 0.3592, 0.0081, 0.8797], ["H", "2i", 0.3893, 0.8218, 0.4577], ["H", "2i", 0.4398, 0.8239, 0.8212], ["H", "2i", 0.5077, 1.008, 0.7505], ["O", "2i", 0.2762, 0.7174, 0.0674], ["N", "2i", 0.0574, 0.7514, 0.6655], ["N", "2i", 0.2019, 0.4745, 0.749], ["N", "2i", 0.2236, 0.3503, 0.6353], ["N", "2i", 0.3723, 0.2934, 0.6899]], "relaxed_in": "r²SCAN+rVV10", "starting_structure": "a measured one from the Crystallography Open Database"}, "ground_state": {"method": "r²SCAN+rVV10", "program": "dft", "energy_above_hull_meV_per_atom": 167, "band_gap_eV": 2.69, "magnetic_order": "none"}, "notes_on_the_results": {"notes": ["With 2% less and more volume (steps of 0.02 in ln V), and the shape and atoms relaxed, the pressure changes by +0.30 and −0.24 GPa, which is a bulk modulus of 13.4 GPa. Each 1% of volume changes a by 0.26%, b by 0.49% and c by 0.22%, and the angles too.", "The r²SCAN+rVV10 gap changes by −12 meV when squeezed and by +10 meV when stretched, so dE/d ln V is 0.54 eV and dE/dP is −40.4 meV per GPa.", "The gap stays direct, so the least direct gap has nearly the same slope.", "A slope of under 1 eV in the volume is within the method's error, so even its sign is unsure."]}, "run_times": {"this_property": ["r²SCAN+rVV10 relaxation in a fixed cell, 11 runs (60 atoms, 96 k-points): from 13 s (1 step) to 2.6 min (10 steps) on 16 vCPUs, summing to 14 min.", "r²SCAN+rVV10 single point with band energies, 3 runs (60 atoms, 3×3×3 k-mesh, bands at 52 k-points): 7 to 22 s each on 16 vCPUs, summing to 37 s.", "Together these used 3.8 vCPU-hours."]}}